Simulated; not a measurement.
{"film": "amorphous InGaZnO₄ (cooled at 270 K/ps)", "defect": "an added water molecule", "series": "Water molecules in amorphous InGaZnO₄ (cooled at 270 K/ps), from site to site", "method": "Plane-wave PAW DFT in our DFT code, at the one k-point (¼, ¼, ¼) and at the film's own fixed lattice. r²SCAN found the structures, with the middle of a smooth cutoff at 330 eV in the searches and then at 540 eV. HSE06, DD-PBE0 and HISS are single points at those structures, at 510 eV. DD-PBE0 has 1/ε∞ = 0.279 of exact exchange, by the film's calculated ε∞, and HISS is a double range-separated hybrid. An even number of electrons was relaxed without spin, and then tested for a lower magnetic state in r²SCAN, but not in the hybrids. \"HSE06, relaxed\" is no single point, but has each structure converged again in HSE06. At each charge DFT relaxed starting structures about the site. Where a first round of those gave a form of the wanted sort, with an even number of electrons, a learned potential proposed more. The lowest form of that sort was taken, which needn't be the lowest in the cell. Where hops were searched, it then settled, step by step, into any lower minimum that it reaches with its charge kept, either over less than 0.2 eV or, if that minimum is no hop away, by a way no higher than its lowest hop. The film wasn't annealed about it. Only the neutral molecule was searched, whole or split into two hydroxyls. For those, each H in turn was also tried on every O within 6 Å of the chosen one, so they needn't be neighbours. The first starts lay within about 3.5 Å of the chosen O, and were followed wherever they relaxed to. No dispersion correction was added, which would lower a molecule's energy in the film. Its turning and rattling are treated as harmonic vibrations, which is crude in a wide void. A formation energy counts from the free molecule at rest. The edges are from a 2×2×2 mesh through Γ. Electrons that spread over more than a quarter of the atoms are the band's, and give no value. Atoms' charges and spins, lengths and harmonic wavenumbers are r²SCAN's, the last with all but the defect's own atoms held. A free energy adds the ideal gases, those atoms' modes and an O₂'s spin states, less the chosen O's three modes for each O of the film that those atoms include or replace, and no other change in the film's vibrations or edges. To see whether the glass itself had relaxed, each of r²SCAN's forms was undone and relaxed, which can miss a gain. A form one hop away wasn't, and may include one. It's the end of a hop that was recorded, and others may end lower. In, Ga and Zn count as bonded to O, F or N within 2.65, 2.35 and 2.5 Å, and to Cl within 0.35 more. Two anions are bonded within 2.1 Å, or 2.3 with Cl. A metal's count of O leaves out an added O₂. Its bond to O is broken or made if it passes that length by 0.15 Å on both sides. Coordinates are in Å from the middle of the defect's anions, or from the O that has most of a lone hole, as are a form's distances to the chosen site and to other forms. The film's change leaves out any atom that is added or taken out, with its bonds.", "film's_making": "The film is modelled by 8 cubic, periodic and stoichiometric cells of 168 atoms, with no surface and no hydrogen of their own. A learned potential cooled each from a melt, at 270 K/ps from 1,900 to 700 K, at no pressure. r²SCAN relaxed the cells to zero pressure, though a cube keeps a shear stress of about 1 GPa, and aged them: it put a vacancy (neutral, and +2) or a proton at each O, or a hydride beside each metal atom, relaxed, undid that and relaxed again, and kept any form that was over 0.04 eV lower with no O–O or metal–metal bond. A wider search can still find lower ones. A sputtered or ALD film isn't made so, and its structure may differ.", "known_errors": "At 30 sites of ten such defects in three compositions, r²SCAN's search was repeated with up to twice the starts and other random shakes. Of their 55 forms, 51 kept their energy within 0.05 eV. The other four differed by 0.3 to 0.5 eV (20 to 35% of r²SCAN's mean gap), two each way, so a search can miss a lower form. In cells four times as large, relaxed again in r²SCAN at the lower cutoff and with no new search, 55 formation energies moved by 0.13 eV, and 39 levels by 0.12 (root mean squares; both about 9% of that gap). Those of charged added O, of two holes and of two trapped electrons moved by up to 0.5. At the same structures, 16 r²SCAN levels differed in VASP by 0.04 eV, and 47 formation energies by 0.08 (root mean squares; 3 and 6% of that gap).", "lab_check": "No energy or level of this defect in an amorphous film was compared with a measurement, so those and their trends with composition are unchecked. In crystals, the enthalpies of making Zn(OH)₂, GaOOH and In(OH)₃ from their metals' oxides and water vapour were compared with measured ones, at 298 K and with r²SCAN's harmonic modes. HSE06's were 20% off (0.14 eV for each H₂O; a root mean square), within our bar of 0.2 eV, DD-PBE0's 19%, HISS's 18% and r²SCAN's 6%. HSE06's changes between metals were off by 97% of the measured changes (0.2 eV), which misses our bar of 50%, mostly as it binds GaOOH's water too weakly. The other hybrids' were about as far off, and r²SCAN's by 25%.", "cell": {"atoms": "In24 Ga24 Zn24 O96", "side_Å": 12.91, "film's_density_g/cm³": 5.75}, "site": "cell 6, site 97, an O that was chosen beside its cell's widest void", "cell's_gap_eV": {"r²SCAN": 1.33, "HSE06": 2.44, "DD-PBE0": 3.42, "HISS": 3.37, "HSE06, relaxed": 2.51}, "charges": [{"charge": "0", "starting_structures": "168", "it_is": "two hydroxyls", "its_anions": [{"atom": "O", "its_metals_(and_how_many_O_each_has)": "Ga at 1.91 Å (5 O), In at 2.22 Å (6 O), Zn at 2.35 Å (5 O)", "Bader_charge_e": -1.29}, {"atom": "O", "its_metals_(and_how_many_O_each_has)": "Zn at 2.00 Å (4 O), Zn at 2.06 Å (4 O), In at 2.25 Å (6 O)", "Bader_charge_e": -1.26}], "hydrogen": [{"nearest_O_Å": 0.99, "next_O_Å": 1.84, "between_those_O_Å": 2.79, "nearest_O's_metals": "Ga at 1.91 Å (5 O), In at 2.22 Å (6 O), Zn at 2.35 Å (5 O)", "other_H_Å": 6.694, "Bader_charge_e": 0.62}, {"nearest_O_Å": 0.977, "next_O_Å": 2.07, "between_those_O_Å": 3.02, "nearest_O's_metals": "Zn at 2.00 Å (4 O), Zn at 2.06 Å (4 O), In at 2.25 Å (6 O)", "other_H_Å": 6.694, "Bader_charge_e": 0.61}], "from_the_chosen_site_Å": 2.81, "film's_change": {"furthest_move": "O by 1.35 Å", "move_over_0.5_Å": "11 O, 2 Zn and 2 In", "bonds_broken": "3 In–O and 4 Zn–O", "bonds_made": "2 In–O, 1 Ga–O and 2 Zn–O"}, "atoms_within_3.5_Å_xyz": "Ga -0.57 -0.27 1.15; O -1.07 0.76 -0.37; O 0.71 -1.37 0.29; O 0.73 1.03 1.79; In 0.10 2.44 0.21; Zn 0.44 -2.14 -1.44; O -1.75 -1.78 1.18; O 1.75 1.78 -1.18; Zn 2.68 -0.06 -1.26; Ga -2.72 1.12 -1.04; O -1.78 0.41 2.63; H -1.33 -2.61 1.51; O 3.24 -0.22 0.60; O 1.81 -1.25 -2.50; In 2.26 -2.11 1.38; H 1.67 2.19 -2.06", "its_own_atoms'_wavenumbers_cm⁻¹": [3528, 3235, 1097, 946, 856, 838, 525, 428, 360, 337, 295, 284], "formation_energy_eV": {"r²SCAN": -1.54, "HSE06": -1.37, "DD-PBE0": -1.47, "HISS": -1.8, "HSE06, relaxed": -1.36}, "to_add_for_a_free_energy_eV": {"against": "0.01 bar of H₂O"}, "lowest_form_of_the_other_sort": {"it_is": "a whole molecule", "its_anions": [{"atom": "O", "its_metals_(and_how_many_O_each_has)": "In at 2.28 Å (6 O), Zn at 2.30 Å (4 O)", "Bader_charge_e": -1.31}], "hydrogen": [{"nearest_O_Å": 1.035, "next_O_Å": 1.46, "between_those_O_Å": 2.46, "nearest_O's_metals": "In at 2.28 Å (6 O), Zn at 2.30 Å (4 O)", "other_H_Å": 1.692, "Bader_charge_e": 0.65}, {"nearest_O_Å": 1.011, "next_O_Å": 1.55, "between_those_O_Å": 2.52, "nearest_O's_metals": "In at 2.28 Å (6 O), Zn at 2.30 Å (4 O)", "other_H_Å": 1.692, "Bader_charge_e": 0.63}], "from_the_chosen_site_Å": 2.5, "film's_change": {"furthest_move": "Zn by 0.53 Å", "move_over_0.5_Å": "1 Zn", "bonds_broken": "1 Zn–O"}, "atoms_within_3.5_Å_xyz": "O 0.00 0.00 0.00; H -0.34 0.61 -0.73; H 0.85 -0.51 -0.29; In -1.98 -1.03 0.46; Zn 0.01 1.47 1.77; O 2.13 -1.21 -0.24; O -1.05 1.80 -1.42; O -1.88 0.89 1.62; O -1.76 -1.25 -1.80; O -0.78 -1.79 2.07; O 1.45 0.30 2.53; O 1.58 1.09 -2.28; In 1.51 -1.78 1.93; Zn -2.20 2.24 0.22; Ga 0.58 2.55 -1.83; In 3.20 0.57 -1.17; Zn -0.62 -2.72 -2.06", "its_own_atoms'_wavenumbers_cm⁻¹": [2805, 2370, 1556, 1146, 1075, 902, 396, 329, 232], "formation_energy_eV": {"r²SCAN": -0.64, "HSE06": -0.32, "DD-PBE0": -0.35, "HISS": -0.42, "HSE06, relaxed": -0.31}, "to_add_for_a_free_energy_eV": {"against": "0.01 bar of H₂O", "100 °C": 0.83}}}], "two_hydroxyls_over_the_whole_molecule_eV": {"r²SCAN": -0.9, "HSE06": -1.05, "DD-PBE0": -1.11, "HISS": -1.37, "HSE06, relaxed": -1.05}, "notes": ["At charge 0, the film doesn't go back once the defect is undone, but in r²SCAN stays 0.18 eV over where it began."], "note_on_the_runs": "A run of rough relaxations has up to four, with the time of all and the steps of the longest.", "run_times": ["rough r²SCAN relaxations of a search, in our DFT code, 46 runs (168 to 171 atoms): 90 to 2,171 s each on 4 vCPUs (AMD EPYC, Intel Xeon).", "relaxations with a learned potential, and not DFT (171 atoms): 7 s on one shared H100.", "r²SCAN relaxation and single point, in our DFT code, 4 runs (168 to 171 atoms): 169 to 226 s each on 8 vCPUs (AMD EPYC, Intel Xeon).", "single points in HSE06, DD-PBE0, HISS, with the search for lower states, in our DFT code, 2 runs (171 atoms): 61 to 74 s each on one H100.", "HSE06 relaxation and single point, in our DFT code, 2 runs (171 atoms): 28 to 36 s each on one H100.", "r²SCAN force constants by finite differences, in our DFT code, 3 runs (168 to 171 atoms): 185 to 1,130 s each on 8 vCPUs (AMD EPYC, Intel Xeon).", "the molecule H₂O in each method, with its modes, in our DFT code (3 atoms): 603 s on 8 vCPUs (Intel Xeon).", "rough r²SCAN relaxations of a search, in our DFT code (168 atoms): 38 s on 8 vCPUs (AMD EPYC).", "single points in HSE06, DD-PBE0, HISS, with the search for lower states, in our DFT code (168 atoms): 51 s on one H200.", "HSE06 relaxation and single point, in our DFT code (168 atoms): 21 s on one H200.", "single points in r²SCAN, HSE06, DD-PBE0, HISS, with the search for lower states, in our DFT code (168 atoms): 133 s on one H200.", "single points in HSE06, with the search for lower states, in our DFT code (168 atoms): 43 s on one H200."]}